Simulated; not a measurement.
{"formula": "Sm2O3", "space_group": "C2/m", "property": "relaxed structure and ground state", "method": {"name": "MS2", "program": "VASP 6.6.1", "in_general": "The crystal is relaxed with density functional theory in VASP, a plane-wave PAW code, using MS2, a meta-GGA functional, with spin. DFT starts from a learned potential's guess (PET-MAD or PET-OMat) where that lies near the starting structure, and from the starting structure too where the guess goes far. A few collinear magnetic orders are tried wherever a moment survives, and the relaxation keeps the starting symmetry unless such an order lowers it. All this is at 0 K, for perfectly ordered crystals, without zero-point energy, spin–orbit coupling, a Hubbard U or long-range dispersion forces. VASP gives the energies, forces and stresses, and our own optimiser moves the atoms and the cell, with the stress corrected for the finite cutoff. In our tests, runs on one structure settled in states up to 0.17 eV per atom apart, and volumes were up to 8% too small.", "caveats": ["Sm's empty 4f level may really lie below the conduction band, and narrow the gap.", "Holding 4f in the core can leave false steps in formation energy against La and Lu, which keep it in the valence. We haven't measured them in MS2. A frozen 4f shell overstates the lanthanides' contraction. In our r²SCAN tests against measured cells, insulators' volumes were typically 2% too large with Pr or Nd and 1 to 2% too small with Dy to Tm, against 0.5% too large with Y, La or Lu.", "Our PAW files hold the 4f electrons of Sm in the core, as those of a trivalent ion, so its 4f moments and levels are left out unless a method treats that shell by name."]}, "notes": ["Sm is calculated as trivalent, with its 4f electrons held in the core, so their moment and levels are left out.", "Holding 4f in the core can leave false steps in formation energy against La and Lu, which keep it in the valence. We haven't measured them in MS2. A frozen 4f shell overstates the lanthanides' contraction. In our r²SCAN tests against measured cells, insulators' volumes were typically 2% too large with Pr or Nd and 1 to 2% too small with Dy to Tm, against 0.5% too large with Y, La or Lu. Sm's empty 4f level may really lie below the conduction band, and narrow the gap."], "structure": {"cell": {"a": 14.151, "b": 3.599, "c": 8.809, "beta": 100.06}, "sites": [["Sm", "4i", 0.1346, 0, 0.489], ["Sm", "4i", 0.1906, 0, 0.1376], ["Sm", "4i", 0.4666, 0, 0.1885], ["O", "2a", 0, 0, 0], ["O", "4i", 0.0265, 0, 0.6557], ["O", "4i", 0.2975, 0, 0.3738], ["O", "4i", 0.3247, 0, 0.0275], ["O", "4i", 0.3707, 0, 0.7151]], "relaxed_in": "MS2", "starting_structure": "a measured one from the Crystallography Open Database", "before_relaxation": {"space_group": "C2/m", "cell": {"a": 14.197, "b": 3.627, "c": 8.856, "beta": 99.99}, "sites": [["Sm", "4i", 0.1346, 0, 0.49], ["Sm", "4i", 0.19, 0, 0.1378], ["Sm", "4i", 0.4663, 0, 0.1879], ["O", "2a", 0, 0, 0], ["O", "4i", 0.0259, 0, 0.6562], ["O", "4i", 0.2984, 0, 0.3738], ["O", "4i", 0.325, 0, 0.0265], ["O", "4i", 0.3711, 0, 0.7136]]}}, "values": {"volume_Å3_per_atom": 14.72, "density_g_per_cm3": 7.87, "formation_energy_eV_per_atom": -3.467, "band_gap_eV": 4.0, "least_direct_gap_eV": 4.13, "magnetic_order_without_4f_moments": "none"}, "measured": ["Measured at an unlisted temperature: a = 14.197 Å, b = 3.627 Å, c = 8.856 Å and β = 99.99° (Schleid and Meyer, Journal of the Less-Common Metals 149, 73, 1989; COD 1530724). The relaxed volume is 1.6% smaller. In the measured cell, the relaxed fractional coordinates put every atom within 0.02 Å of its measured place."], "notes_on_the_results": {"notes": ["Relaxed Sm₂O₃: space group C2/m, 15 atoms in the primitive cell, 14.72 Å³ per atom, 7.87 g/cm³", "Neighbours: Sm1 and Sm2 have 7 O at 2.28 to 2.76 Å. Sm3 has 7 O (6 at 2.25 to 2.55 and 1 at 3.12 Å). O1 has 6 Sm (4 at 2.55 and 2 at 2.76 Å). O2 and O4 have 4 Sm at 2.25 to 2.41 Å. O3 has 5 Sm (3 at 2.28 to 2.35, 1 at 2.68 and 1 at 3.12 Å). O5 has 5 Sm (1 at 2.31, 2 at 2.46 and 2 at 2.54 Å). The shortest Sm–Sm distance is 3.33 Å.", "Formation energy: −3.467 eV per atom, from rhombohedral Sm (space group R-3m) and O₂ molecules.", "Magnetism: no moments survive from a start with parallel spins. Sm's 4f moment is left out, since its 4f electrons are held in the core.", "Band gap (MS2): 4.00 eV, indirect, from Γ to the zone-boundary point k = (1, 0, 0). The least direct gap is 4.13 eV, at a point near k = (0.83, 0, −0.1). Here k is in the reciprocal axes of the conventional cell."]}, "run_times": {"this_calculation": ["VASP, MS2 single point (15 atoms, 25 k-points, spin-polarised, light settings): 3.3 min on 4 vCPUs (AMD EPYC).", "VASP, MS2 single point (15 atoms, 108 k-points): 2.0 min on 16 vCPUs (AMD EPYC).", "The learned potential PET-OMat, finite-difference Hessian to precondition DFT's relaxation (15 atoms): 9 s on 4 vCPUs (Intel Xeon).", "VASP, MS2 relaxation (15 atoms, 25 k-points, 3 steps): 1.9 min on 16 vCPUs (AMD EPYC).", "VASP, MS2 single point with band energies (15 atoms, 60 k-points, bands at 132 k-points): 5.8 min on 16 vCPUs (AMD EPYC).", "Together these used 2.8 vCPU-hours."]}}